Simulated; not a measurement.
{"formula": "MgCN2", "space_group": "R-3m", "property": "point defect", "of": {"defect": "interstitial Li"}, "method": {"name": "HSE06 supercell at one k-point, with the atoms held where r²SCAN left them after a search in PBEsol, and corrected for its size", "program": "VASP 6.6.1, with our DFT code for the band gap and the permittivities, and pydefect 0.10.1 for the correction", "known_error": "This sort of defect wasn't checked systematically, but donors' levels deeper than 0.1 eV were 0.3 eV from measured ones on average, and anion vacancies' 0.5 eV."}, "notes": ["Charges from +1 to −3 were calculated, in a supercell of 60 atoms whose images lie 9.5 Å apart. There, at one mean-value k-point, away from Γ, VASP relaxed ten defect structures with PBEsol, and then, with r²SCAN, the best at each charge that the defect held. A relaxation stops, often at its first step in the second functional, once it is predicted to gain under 4 meV more in the first or 8 meV in the second, and that gain is counted. One that runs out of steps may have up to 50 meV left. The size correction (after Kumagai and Oba) uses a static permittivity of 6.1 to 12.1 by axis.", "The study in r²SCAN has these doubts. A charge more negative than 0 would be unusual for this defect, and isn't counted. Its last electrons may be trapped on the host's atoms beside it. Whether a charge more negative than +1 is stable isn't known, since that turns on an energy that this method can't give. The hybrid ran only on its structures, so a level beside a charge of −1 isn't settled here either.", "Only its likeliest places were calculated, so a lower one may have been missed. Only the nearest neighbours are listed, so longer bonds may be left out.", "The remaining notes are on the crystal's structure and ground state.", "The gap in r²SCAN is typically 20 to 30% too narrow, by our tests."], "caution": "Some of these results are doubtful; see the notes after them.", "values": {"host_band_gap_eV": 5.08, "stable_charges": [1], "further_charges_may_be_stable": true, "transition_levels": []}, "structure": {"cell": {"a": 3.264, "c": 14.125}, "sites": [["Mg", "3a", 0, 0, 0], ["C", "3b", 0, 0, 0.5], ["N", "6c", 0, 0, 0.4134]], "relaxed_in": "r²SCAN", "starting_structure": "a calculated one from the Materials Project"}, "ground_state": {"method": "r²SCAN", "program": "our DFT code", "energy_above_hull_meV_per_atom": 0, "magnetic_order": "none"}, "notes_on_the_results": {"notes": ["VASP then ran HSE06 on five of the defect's structures and on the perfect cell, with the atoms held. Those are the states that were stable in r²SCAN or might become so, and the hybrid hasn't tested any other charge. The valence-band top is the perfect cell's highest level, moved by r²SCAN's step from its k-point to the true top, and the gap of 5.1 eV is HSE06's by our DFT code.", "As the Fermi level rises through the gap, the defect's charge seems to go from +1 to −1, then −3. (+1/−1) isn't settled, and came out 3.57 eV above the valence-band top and 1.52 eV below the conduction-band bottom. It takes more than one electron at once (negative U), and there the charge 0 lies 0.21 eV higher. (−1/−3) isn't settled, and came out 4.76 eV above the valence-band top and 0.32 eV below the conduction-band bottom. It takes more than one electron at once, but there the charge −2 lies 0.05 eV higher, so near that a negative U isn't shown.", "Counting from the valence-band top, the study from r²SCAN's energies, in the same gap, has (+1/−1) at 3.61 eV; (−1/−2) at 4.79 eV; (−2/−3) at 4.80 eV. Not all of that study's levels are settled.", "At a charge of +1, it has 3 N at 2.02 Å and 3 C at 2.04 Å. At a charge of −1, it has 2 N at 1.90 to 2.00 Å and 3 C at 2.13 to 2.22 Å, and 2 C atoms have moved 0.8 Å off their sites. At a charge of −3, it has 4 N at 2.05 to 2.15 Å and 3 C at 2.25 to 2.45 Å, and 4 C atoms have moved 0.7 to 0.8 Å off their sites.", "HSE06 often makes so wide a gap too narrow, by a few tenths of an eV or, in the widest, by over 2 eV, so levels may lie further from one edge or both than is given, and one just inside the true gap may be missed.", "The remaining notes are on the crystal's structure and ground state.", "Learned potentials relaxed some other structures of this formula and put them higher, and DFT didn't calculate them, so one may still be lower."]}, "run_times": {"this_property": ["Our DFT code, r²SCAN single point (4 atoms, 196 k-points): 2 s on 4 vCPUs (AMD EPYC).", "Our DFT code, HSE06 single point with band energies (4 atoms, 108 k-points, bands at 3 k-points): 5 s on 16 vCPUs (AMD EPYC).", "Our DFT code, r²SCAN single point with band energies (4 atoms, 392 k-points, bands at 4 k-points): 2 s on 4 vCPUs (AMD EPYC).", "Our DFT code, r²SCAN DFPT Γ-point phonons, permittivity and Born charges with their ground state (4 atoms, 196 k-points, 196-point k-mesh for the density and further k-points of its own for the field's response): 5 s on 4 vCPUs (AMD EPYC).", "pydefect, finite-size charge corrections, 16 runs: 2 to 3 s each on 4 vCPUs (AMD EPYC), summing to 35 s.", "Its runs, timed or not, include those on the perfect crystal, and the semilocal search for the defect's structures."]}}